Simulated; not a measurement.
{"formula": "Zn3Se2S", "space_group": "Cc", "property": "doping limits", "method": {"name": "r²SCAN supercells of the charged native defects, at one k-point, corrected for their size, and set against HSE06's band edges", "program": "VASP 6.6.1, with our DFT code for the band edges and the permittivity, and pydefect 0.10.1 for the correction", "known_error": "Where two crystals' limits differed by 0.75 eV or more, the one with the lower value had reached the higher measured carrier density in 26 of 26 p-type pairs, mostly against three oxides, and 36 of 47 n-type ones, and in wide gaps the limits can be too hopeful by 0.7 eV or more."}, "notes": ["The limits are from vacancies of Zn, Se and S; interstitial Zn, Se and S; the antisites S on Zn, Se on Zn, Zn on S and Zn on Se. Net charges are in brackets, with any spin. With its electrons paired, each is taken at its usual charges, or, if it has none, at growing charges of both signs, up to one that is too great for it, and beyond 4 only as far as its ions' full charges lead. Unpaired electrons are tried where one of those states has a level for them. A listed state needn't be the defect's stable one anywhere in the gap, and at a high charge may include carriers that the host traps beside it. The supercell has 48 atoms, and its images lie 10.4 Å apart. There, at one mean-value k-point, away from Γ, VASP relaxed 70 defect structures with PBEsol, and then, with r²SCAN, each defect's best at each charge that it held. A relaxation stops, often at its first step in the second functional, once it is predicted to gain under 4 meV more in the first or 8 meV in the second, and that gain is counted. One that runs out of steps may have up to 50 meV left. The size correction (after Kumagai and Oba) uses a static permittivity of 9.2.", "A limit is the Fermi level at which the first of these native defects costs nothing, and says nothing of whether a dopant dissolves or is shallow.", "The remaining notes are on the crystal's structure and ground state.", "The gap in r²SCAN is typically 20 to 30% too narrow, by our tests."], "caution": "Some of these results are doubtful; see the notes after them.", "structure": {"cell": {"a": 6.825, "b": 11.823, "c": 6.822, "beta": 109.44}, "sites": [["Zn", "4a", 0, 0.0775, 0], ["Zn", "4a", 0.0034, 0.2432, 0.513], ["Zn", "4a", 0.0186, 0.4165, 0.0135], ["Se", "4a", 0.3817, 0.084, 0.1335], ["Se", "4a", 0.3826, 0.2521, 0.6334], ["S", "4a", 0.3823, 0.4187, 0.1342]], "relaxed_in": "r²SCAN", "starting_structure": "a calculated one from the Alexandria database"}, "values": {"host_band_gap_eV": 2.67, "p_type_limit_above_valence_band_eV": -0.41, "n_type_limit_below_conduction_band_eV": -0.06, "growth_for_these_limits": "the best for each doping"}, "ground_state": {"method": "r²SCAN", "program": "our DFT code", "energy_above_hull_meV_per_atom": 5, "magnetic_order": "none"}, "notes_on_the_results": {"notes": ["Aligned by the mean electrostatic potential, HSE06's valence-band top lies 0.36 eV below r²SCAN's, and its conduction-band bottom 0.21 eV above r²SCAN's, whose gap is 2.10 eV with the supercell's settings. The chemical potentials are bounded by the crystal's competing phases, calculated in our DFT code with r²SCAN at 0 K. Any lower form of its own formula is ignored. These energies put the crystal 5 meV per atom above its competing phases of other formulas, which is within the functional's error, so it is taken as level with them, which narrows the chemical potentials' range or fixes them.", "p-type limit: −0.41 eV, counted from the valence-band top into the gap, and so inside the band. Only with the Fermi level there would interstitial Zn (2+) cost nothing. In a gap this wide, the error in that edge leaves it open whether p-type doping is hindered. This is with chemical potentials, counted from the elements at 0 K, of −1.70 eV for Zn, 0.00 eV for Se and −0.26 eV for S, in equilibrium with elemental Se, solid ZnS from the Materials Project and solid ZnSe from the Materials Project.", "In that growth, with the Fermi level at the valence-band top, the formation energies, in the order in which the donors would pin it, are 0.82 eV for interstitial Zn (2+), 1.08 eV for Se on Zn (2+), 1.10 eV for the Se vacancy (2+), 1.11 eV for the S vacancy (2+), 3.53 eV for Zn on S (4+), 3.63 eV for Zn on Se (4+), 1.99 eV for S on Zn (2+), 3.59 eV for Zn on S (3+, spin 1/2), 3.71 eV for Zn on Se (3+, spin 1/2), 1.31 eV for Se on Zn (+, spin 1/2), 3.44 eV for Zn on S (2+), 3.46 eV for Zn on Se (2+), 2.08 eV for S on Zn (+, spin 1/2), 4.71 eV for Zn on Se (+, spin 1/2) and 4.73 eV for Zn on S (+, spin 1/2). Where a defect costs more at a greater charge, by these energies it never takes that charge with the Fermi level in the gap. Interstitial Zn (2+) has 1 S at 2.37 Å and 3 Se at 2.44 Å.", "n-type limit: −0.06 eV, counted from the conduction-band bottom into the gap, and so inside the band. Only with the Fermi level there would the Zn vacancy (2−) cost nothing. In a gap this wide, the error in that edge leaves it open whether n-type doping is hindered. This is with chemical potentials, counted from the elements at 0 K, of 0.00 eV for Zn, −1.70 eV for Se and −1.96 eV for S, in equilibrium with elemental Zn, solid ZnS from the Materials Project and solid ZnSe from the Materials Project.", "In that growth, with the Fermi level at the conduction-band bottom, the formation energies, in the order in which the acceptors would pin it, are 0.12 eV for the Zn vacancy (2−), 1.56 eV for the Se vacancy (2−), 1.58 eV for the S vacancy (2−), 2.57 eV for the Se vacancy (3−, spin 1/2), 2.58 eV for the S vacancy (3−, spin 1/2), 4.79 eV for Zn on S (4−), 2.40 eV for Zn on Se (2−), 5.05 eV for Zn on Se (4−), 2.55 eV for Zn on S (2−), 3.93 eV for Zn on S (3−, spin 1/2), 3.99 eV for Zn on Se (3−, spin 1/2), 1.92 eV for the S vacancy (−, spin 1/2), 2.04 eV for the Se vacancy (−, spin 1/2), 4.16 eV for interstitial S (2−), 2.13 eV for the Zn vacancy (−, spin 1/2), 2.32 eV for Zn on Se (−, spin 1/2), 2.42 eV for Zn on S (−, spin 1/2), 4.93 eV for interstitial Se (2−), 4.81 eV for interstitial S (−, spin 1/2) and 4.95 eV for interstitial Se (−, spin 1/2). Where a defect costs more at a greater charge, by these energies it never takes that charge with the Fermi level in the gap. Around the Zn vacancy (2−), its nearest S (at first 2.34 Å away) moves by under 0.05 Å on average, and its 3 nearest Se (at first 2.45 Å away) move about 0.1 Å inwards.", "HSE06 often falls short in a gap this wide. DD-RSH-CAM, a hybrid whose exact exchange follows the crystal's screening in r²SCAN, puts the band edges 3.3 eV apart, by our DFT code and without spin–orbit coupling. With its edges in place of HSE06's, the same defects would give a p-type limit of −0.08 eV and an n-type limit of 0.25 eV. In our tests on four oxides and nitrides, published n-type limits lay within about 0.2 eV of DD-RSH-CAM's, and three p-type ones between the two hybrids'.", "S on Zn (4+), S on Zn (3+), Se on Zn (4+) and Se on Zn (3+) are left out, since each doesn't hold that charge here, and takes electrons from the valence band or from distant atoms. Whether a defect holds a charge was tested only in PBEsol or r²SCAN, so a state that is left out might be held with the Fermi level between r²SCAN's band edge and HSE06's. The p-type limit lies beyond r²SCAN's own band edge, so such a state could pin the Fermi level sooner. A hole or an electron in a wide orbital that is made of a band's own states is taken to move with that band's edge from r²SCAN to HSE06. The formation energies above include that change, which is 0.36 eV for the Zn vacancy (−, spin 1/2)."]}, "run_times": {"this_property": ["Our DFT code, r²SCAN single point (12 atoms, 36 k-points): 8 s on 4 vCPUs (AMD EPYC 9R45).", "Our DFT code, HSE06 single point with band energies (12 atoms, 36 k-points, bands at 1 k-point): 87 s on 16 vCPUs (AMD EPYC).", "Our DFT code, r²SCAN single point with band energies (12 atoms, 80 k-points, bands at 4 k-points): 19 s on 4 vCPUs (Intel Xeon).", "Our DFT code, r²SCAN DFPT Γ-point phonons, permittivity and Born charges with their ground state (12 atoms, 4×4×4 k-mesh, 6×6×6 k-mesh for the density and further k-points of its own for the field's response): 2.6 min on 16 vCPUs (AMD EPYC).", "pydefect, finite-size charge corrections, 105 runs: 2 to 3 s each on 4 vCPUs, summing to 3.7 min.", "Our DFT code, r²SCAN DFPT permittivity and Born charges with their ground state (12 atoms, 4×4×4 k-mesh, 6×6×6 k-mesh for the density and further k-points of its own for the field's response): 1.8 min on 16 vCPUs (AMD EPYC).", "Our DFT code, RPA@r²SCAN dielectric matrix at one q-point with its ground state (12 atoms, 3 k-points, 1,083 empty bands, 150 eV screening cutoff): 39 s on 16 vCPUs (AMD EPYC).", "Our DFT code, DD-RSH-CAM single point (12 atoms, 36 k-points): 78 s on 16 vCPUs (AMD EPYC).", "Our DFT code, DD-RSH-CAM's screened stand-in single point with band energies (12 atoms, 36 k-points, bands at 1 k-point): 69 s on 16 vCPUs (AMD EPYC).", "Its runs, timed or not, include those on the perfect crystal, and any on an element, but not those behind its hull of competing phases."]}}